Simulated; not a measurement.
{"formula": "Ca4RuO6", "space_group": "R-3c", "property": "relaxed structure and formation energy", "method": {"name": "r²SCAN", "program": "dft", "known_error": "On oxides and halides in our tests, it missed measured formation enthalpies by 0.07 eV per atom and volumes by 1% on average. Its competing phases and elements may have used any of our builds. Put on one zero, their energies agreed within 0.13 meV per atom in nine of ten, but about one magnetic run in fifty ended in another state."}, "notes": ["A learned potential took the relaxation's first steps, and DFT finished it. No distortion of lower symmetry was looked for, except any that an order of spins or orbitals brings, so the crystal may be unstable against one.", "The hull is built from a list of measured and predicted phases of these elements, in the same method. Most of those were relaxed by a learned potential and then loosely by DFT, which in a few left the potential's cell as it was.", "In our tests the cohesive energies of 22 transition metals missed by 0.4 eV per atom on average, and a compound carries its elements' errors in proportion.", "A label such as Ca1 counts that element's sites, in the structure's order.", "The formation energy is relative to fcc Ca, hcp Ru and O₂ molecules.", "Our list of phases has no other structure of this formula, so none was compared.", "The calculation leaves out spin–orbit coupling, which is strong on Ru, and can change or remove the moments, and with them the order and any gap.", "r²SCAN can choose the wrong magnetic order, or give one to a crystal that really has none."], "caution": "Some of these results are doubtful; see the notes after them.", "structure": {"cell": {"a": 9.36, "c": 11.047}, "sites": [["Ca", "6a", 0, 0, 0.25], ["Ca", "18e", 0.359, 0, 0.25], ["Ru", "6b", 0, 0, 0], ["O", "36f", 0.0331, 0.1914, 0.397]], "relaxed_in": "r²SCAN", "before_relaxation": {"source": "a calculated one from the Alexandria database", "space_group": "R-3c", "cell": {"a": 9.437, "c": 11.198}, "sites": [["Ca", "6a", 0, 0, 0.25], ["Ca", "18e", 0.3592, 0, 0.25], ["Ru", "6b", 0, 0, 0], ["O", "36f", 0.0325, 0.1913, 0.3961]]}}, "values": {"formation_energy_eV_per_atom": -2.684, "energy_above_hull_meV_per_atom": 15, "cohesive_energy_eV_per_atom": 5.56, "band_gap_eV": 0.52, "gap_is_direct": false, "least_direct_gap_eV": 0.53, "density_g_per_cm3": 4.25, "volume_Å3_per_atom": 12.7, "magnetic_order": "antiferromagnetic", "kind_of_order_is_decided_in_this_method": true, "net_moment_μB_per_formula_unit": 0.0, "dimensions_of_bonding": 3, "is_polar": false, "nearest_neighbours_Å": {"Ru–O": 2.01, "Ca–O": 2.32}, "neighbours": {"Ca1": "6 O at 2.32 Å [distorted CaO₆ trigonal prism]", "Ca2": "8 O (6 at 2.38 to 2.47 and 2 at 2.77 Å)", "Ru": "6 O at 2.01 Å [RuO₆ octahedron]", "O": "1 Ru at 2.01 Å and 5 Ca (4 at 2.32 to 2.47 and 1 at 2.77 Å)"}, "shortest_distances_of_other_pairs_Å": {"Ca–Ru": 2.76, "Ca–Ca": 3.36}, "lowest_mixture_of_other_formulas": [{"formula": "CaO", "space_group": "Fm-3m", "share_of_atoms": 0.545, "formation_energy_eV_per_atom": -3.219, "structure_is_from": "the Materials Project"}, {"formula": "CaRuO3", "space_group": "Pnma", "share_of_atoms": 0.455, "formation_energy_eV_per_atom": -2.075, "structure_is_from": "the Materials Project"}], "energy_above_that_mixture_meV_per_atom": 15}, "notes_on_the_results": {"notes": ["Through its 6 O, Ca1 shares faces with 2 Ru, edges with 9 Ca, and corners with 6 Ca (Ca–O–Ca 166°). Through its 8 O, Ca2 shares faces with 4 Ca and 2 Ru, edges with 7 Ca, and corners with 6 Ca and 2 Ru. Through its 6 O, Ru shares faces with 8 Ca, and corners with 6 Ca.", "The relaxed crystal is itself among the listed phases, one from Alexandria.", "The band gap is indirect, from Γ to the zone-boundary point k = (0.5, 0, 0.5). The least direct gap lies at Γ. Here k is in the reciprocal axes of the conventional cell.", "Without a U, the gap in r²SCAN of a compound with moments on an open d shell can be several times too narrow."]}, "run_times": {"relaxation_and_ground_state": ["The learned potential PET-MAD, first guess at the structure, which DFT may not use (22 atoms): 10 s on 4 vCPUs (AMD EPYC).", "r²SCAN single point, 4 runs: from 7 s (22 atoms, 108 k-points, light settings) to 89 s (44 atoms, 64 k-points, spin-polarised, light settings) on 4 vCPUs, summing to 2.7 min.", "r²SCAN single point, 6 runs (spin-polarised): from 7 s (22 atoms, 108 k-points, light settings) to 25 s (44 atoms, 4×4×4 k-mesh, light settings) on 16 vCPUs (AMD EPYC), summing to 78 s.", "r²SCAN single point (22 atoms, 500 k-points, spin-polarised): 7 s on one H100 GPU.", "r²SCAN relaxation (22 atoms, 128 k-points, spin-polarised, 6 steps): 4 s on one H100 GPU.", "r²SCAN single point with band energies, 2 runs (22 atoms, 128 k-points, spin-polarised): 50 s (bands at 31 k-points) and 70 s (bands at 100 k-points) on 4 vCPUs (Intel Xeon 6975P-C).", "Together these used 40 vCPU-minutes and 11 s of an H100."]}}